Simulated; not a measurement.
{"material": "amorphous SiO₂/largely crystalline HfO₂ with an oxide layer of 50% Sr and 50% Y", "family": "dipole layers between amorphous silica and largely crystalline hafnia", "design": {"dopant": "Sr", "codopant": "Y", "share": 50}, "added_cations_1e14_per_cm2": {"Sr": 3.63, "Y": 3.63}, "method": "Learned potentials made this structure. NEP89 quenched the two films, and PET-MAD relaxed them, and then, with every mass set to 25 u, melted the middle of the stack at 5000 K, held it at 3200 K for 4.5 ps, cooled it to 1400 K in 9 ps and then to 100 K, and relaxed it. r²SCAN at 500 eV (PAW, Γ point, dipole correction) then relaxed it for up to 12 steps, towards 0.12 eV/Å. Atoms tagged 0 stayed where the potentials put them, and those tagged 2 moved as one body. The undoped stacks' and crystalline oxides' values were calculated beforehand in the DFT code, with the same PAW files. A threshold shift is the vacuum step of a blank, which is the same stack with a layer of HfO₂, less this stack's.", "check_against_measurements": "This method missed its check: for six elements, differences between mean shifts were 0.32 V off, where 0.25 was allowed and predicting no change gives 0.44. That supports a large change's direction, and not its size. The other quantities are unchecked. Measured with Sr alone, in other stacks: the most negative of five caps of unknown dose (Kirsch et al., Applied Physics Letters, 2008), whose shifts were 0.25 to 0.6 V in size (Sivasubramani et al., VLSI Symposium 2007). Measured with Y alone, in other stacks: −0.14 V for 0.1 nm of its oxide, and −0.22 V for 0.7 nm (Zheng et al., IEEE Transactions on Electron Devices, 2022).", "limits": "There is no silicon channel, gate metal or fixed charge, and the layer was put at the interface by hand. The potentials have no explicit long-range electrostatics. PET-MAD's energies favour large dipoles more than r²SCAN's do, so it probably exaggerates differences between layers. The slab's free faces can set its gap. The melt's height is fixed by an assumed volume for each oxide, which the added thickness mostly repeats.", "note": "This is one small glass. Its step scatters from glass to glass by 0.6 to 1.2 V, depending on the layer, so only the mean of many is a prediction. A state's shares are as the DFT code divides it among the atoms, and another division would give other shares.", "zero_of_the_shifts": "The blank only adds HfO₂ to HfO₂, which should shift nothing, yet its vacuum step lies 0.26 ± 0.05 V from that of the stack with no layer, for an unknown cause. So the zero of these shifts is unsure by about that much, and those from the blank were mostly more negative than the measured ones.", "threshold_shift_of_all_cells_V": {"mean": -0.611, "standard_error": 0.078, "cells": 128, "mean_from_the_stack_with_no_layer": -0.346}, "r2SCAN": {"vacuum_step_hafnia_less_silica_eV": 0.346, "slab_gap_eV": 3.595, "highest_filled_state_shares": {"Si": 0.0, "O": 0.94, "Hf": 0.05, "Y": 0.0, "Sr": 0.0}, "lowest_empty_state_shares": {"Si": 0.26, "O": 0.69, "Hf": 0.02, "Y": 0.01, "Sr": 0.02}, "threshold_shift_V": -1.75, "largest_force_left_eV_per_angstrom": 0.186, "dopants": {"Sr": {"effective_coordination_number": 5.49, "oxygen_bond_angstrom": 2.56, "share_of_its_oxygens_on_Si": 0.39, "share_of_its_oxygens_on_Hf": 0.65}, "Y": {"effective_coordination_number": 5.12, "oxygen_bond_angstrom": 2.247, "share_of_its_oxygens_on_Si": 0.4, "share_of_its_oxygens_on_Hf": 0.65}}, "Si_O_Si_bridges": 44, "oxygens_on_one_Si": 8, "O_O_bonds": 0}, "structure_from_the_learned_potentials": {"cell_angstrom": [10.5, 10.5, 29.0], "elements": "Si O Si O O Si Si O Si O O O O Si O Si O O O O Si O Si O O Si Si Si O O O O Si O O Si O O O Si O O O Si O Si O O O O O O O Si Si O O O O O O O Si Si Si O Si O O Si O O O Hf O O O Hf Hf O Hf O O O O O O O O O O Hf O O O Hf O O O Hf O O O O O Hf O O O Hf O Hf O Hf Hf O Hf O O O O O Hf Hf O Hf Hf O O O Hf O Hf Hf O O Hf O O O Hf O Hf Hf O Y Sr Y O O O O O Sr O Y Y O O Sr O Sr", "tags": "000011000110111111111010000111101010110101001101010011001110000000001100122111212212122122211111112122112221221221221211122211112212211221222111111111111111111111", "positions_angstrom": [[4.75, 7.036, 8.594], [2.42, 5.132, 5.848], [0.911, 1.338, 6.113], [9.968, 1.146, 5.344], [8.146, 0.482, 12.121], [7.453, 5.788, 9.21], [4.015, 5.354, 6.226], [6.361, 6.863, 8.804], [9.177, 10.267, 5.777], [10.383, 8.372, 9.865], [7.874, 9.163, 10.229], [8.077, 5.046, 7.947], [5.266, 4.483, 14.692], [4.391, 9.592, 12.503], [6.808, 4.751, 10.27], [8.457, 6.773, 13.248], [0.324, 3.791, 10.098], [9.181, 7.801, 12.149], [4.428, 0.24, 9.135], [2.189, 8.888, 9.105], [1.531, 4.622, 9.378], [4.184, 5.686, 7.835], [3.605, 9.42, 9.749], [8.884, 2.545, 8.059], [4.571, 6.675, 5.438], [6.017, 2.934, 6.201], [1.333, 4.062, 6.442], [7.148, 10.394, 11.05], [2.287, 3.616, 17.264], [8.298, 5.262, 12.496], [3.25, 9.843, 11.316], [9.097, 10.41, 7.417], [2.994, 4.891, 11.962], [2.568, 8.235, 5.457], [4.334, 0.297, 13.596], [8.727, 3.839, 7.086], [0.279, 2.341, 12.321], [6.806, 1.059, 9.884], [7.56, 3.459, 5.996], [8.961, 8.035, 10.541], [10.188, 4.301, 6.449], [8.595, 3.082, 11.227], [1.618, 2.688, 5.607], [0.97, 7.788, 8.81], [1.189, 6.202, 9.082], [10.082, 2.526, 10.866], [4.386, 8.223, 7.534], [3.505, 3.46, 12.76], [6.209, 0.022, 7.453], [9.929, 1.186, 9.922], [0.701, 8.116, 7.275], [10.209, 9.089, 5.257], [2.826, 4.591, 10.371], [4.981, 4.16, 13.165], [6.171, 10.5, 5.823], [0.667, 1.459, 7.713], [8.628, 6.577, 9.951], [6.272, 3.486, 12.46], [4.304, 7.877, 9.921], [5.818, 1.536, 5.362], [7.659, 10.104, 5.247], [1.819, 3.884, 7.963], [4.148, 8.184, 5.911], [5.887, 1.155, 8.563], [1.2, 8.951, 5.971], [4.926, 4.071, 5.809], [9.696, 1.158, 8.303], [5.078, 9.391, 5.322], [1.672, 5.574, 12.529], [7.474, 4.147, 11.601], [1.77, 10.483, 5.983], [5.759, 2.565, 7.772], [10.4, 5.291, 17.329], [4.254, 2.529, 23.329], [0.254, 9.533, 21.74], [6.935, 3.831, 20.162], [4.866, 9.043, 15.752], [3.169, 9.758, 19.688], [6.92, 7.779, 22.226], [9.515, 9.862, 17.136], [4.256, 6.028, 23.327], [3.111, 0.78, 23.75], [4.754, 3.735, 18.302], [5.553, 7.778, 23.698], [7.276, 0.651, 14.991], [0.256, 6.031, 21.74], [5.504, 9.532, 21.742], [9.595, 2.947, 14.93], [0.301, 4.279, 23.695], [8.03, 2.529, 21.937], [8.032, 6.03, 21.935], [5.423, 0.468, 15.413], [1.757, 9.715, 18.127], [9.362, 0.483, 19.649], [4.012, 1.112, 19.452], [1.642, 6.112, 16.455], [4.228, 2.084, 15.645], [1.773, 8.146, 20.219], [8.36, 4.28, 23.748], [0.341, 3.205, 16.546], [5.501, 2.531, 21.741], [3.112, 7.78, 23.749], [0.377, 10.154, 14.263], [7.396, 8.754, 18.486], [0.251, 2.528, 21.737], [9.505, 2.528, 23.325], [3.109, 4.28, 23.753], [7.087, 7.256, 13.83], [5.551, 4.278, 23.698], [9.508, 9.528, 23.328], [9.44, 4.596, 19.831], [9.505, 6.028, 23.325], [0.304, 0.78, 23.697], [4.097, 3.893, 16.45], [1.669, 4.28, 22.224], [2.782, 9.53, 21.938], [0.77, 9.918, 16.283], [5.504, 6.029, 21.741], [1.568, 0.556, 20.196], [0.009, 2.586, 18.447], [9.896, 7.642, 19.128], [8.362, 0.781, 23.752], [4.256, 9.53, 23.327], [6.919, 0.78, 22.227], [1.272, 4.481, 15.128], [0.172, 9.435, 19.571], [7.891, 0.179, 18.276], [6.858, 0.769, 20.122], [2.779, 2.53, 21.939], [2.783, 6.028, 21.938], [5.81, 2.343, 19.443], [5.552, 0.781, 23.699], [1.668, 0.779, 22.223], [5.647, 8.581, 17.586], [3.596, 5.87, 16.049], [8.031, 9.53, 21.944], [1.67, 7.78, 22.224], [1.203, 7.939, 15.766], [8.362, 7.777, 23.752], [0.303, 7.781, 23.696], [6.918, 4.28, 22.224], [1.834, 4.425, 20.147], [8.914, 2.761, 19.778], [0.369, 5.885, 19.438], [6.249, 6.932, 16.718], [2.141, 2.502, 19.213], [3.973, 5.887, 19.627], [10.399, 4.445, 13.518], [4.467, 5.557, 12.391], [4.374, 8.292, 19.058], [9.66, 6.454, 14.276], [5.82, 9.729, 11.716], [3.938, 8.228, 13.225], [1.256, 8.044, 13.228], [7.631, 2.264, 18.241], [9.086, 0.994, 13.932], [5.116, 7.01, 14.73], [1.194, 1.385, 16.122], [5.944, 0.202, 17.434], [2.286, 1.574, 13.857], [2.035, 6.373, 18.328], [8.692, 7.174, 16.942]]}, "structure_after_r2SCAN": {"cell_angstrom": [10.5, 10.5, 29.0], "elements": "Si O Si O O Si Si O Si O O O O Si O Si O O O O Si O Si O O Si Si Si O O O O Si O O Si O O O Si O O O Si O Si O O O O O O O Si Si O O O O O O O Si Si Si O Si O O Si O O O Hf O O O Hf Hf O Hf O O O O O O O O O O Hf O O O Hf O O O Hf O O O O O Hf O O O Hf O Hf O Hf Hf O Hf O O O O O Hf Hf O Hf Hf O O O Hf O Hf Hf O O Hf O O O Hf O Hf Hf O Y Sr Y O O O O O Sr O Y Y O O Sr O Sr", "tags": "000011000110111111111010000111101010110101001101010011001110000000001100122111212212122122211111112122112221221221221211122211112212211221222111111111111111111111", "positions_angstrom": [[4.75, 7.036, 8.594], [2.42, 5.132, 5.848], [0.911, 1.338, 6.113], [9.968, 1.146, 5.344], [7.996, 0.544, 12.24], [7.474, 5.805, 9.207], [4.015, 5.354, 6.226], [6.361, 6.863, 8.804], [9.177, 10.267, 5.777], [10.458, 8.342, 9.953], [8.024, 9.315, 10.169], [8.077, 5.046, 7.947], [5.392, 4.516, 14.586], [4.492, 9.561, 12.413], [6.888, 4.729, 10.248], [8.534, 6.788, 13.305], [0.382, 3.812, 10.104], [9.032, 7.868, 12.148], [4.426, 0.255, 9.113], [2.188, 8.913, 9.068], [1.588, 4.634, 9.372], [4.184, 5.686, 7.835], [3.607, 9.427, 9.725], [8.884, 2.545, 8.059], [4.571, 6.675, 5.438], [6.017, 2.934, 6.201], [1.333, 4.062, 6.442], [7.177, 10.434, 11.036], [2.234, 3.474, 16.976], [8.218, 5.338, 12.496], [3.273, 9.846, 11.292], [9.097, 10.41, 7.417], [3.113, 4.914, 11.851], [2.568, 8.235, 5.457], [4.564, 0.301, 13.444], [8.727, 3.839, 7.086], [0.423, 2.256, 12.233], [6.814, 1.101, 9.876], [7.56, 3.459, 5.996], [8.97, 8.086, 10.543], [10.188, 4.301, 6.449], [8.736, 3.154, 11.314], [1.618, 2.688, 5.607], [0.97, 7.788, 8.81], [1.227, 6.208, 9.07], [10.164, 2.515, 10.844], [4.386, 8.223, 7.534], [3.573, 3.494, 12.68], [6.209, 0.022, 7.453], [9.922, 1.188, 9.915], [0.701, 8.116, 7.275], [10.209, 9.089, 5.257], [2.943, 4.563, 10.265], [5.064, 4.158, 13.084], [6.171, 10.5, 5.823], [0.667, 1.459, 7.713], [8.638, 6.652, 9.894], [6.318, 3.407, 12.384], [4.268, 7.861, 9.907], [5.818, 1.536, 5.362], [7.659, 10.104, 5.247], [1.819, 3.884, 7.963], [4.148, 8.184, 5.911], [5.887, 1.155, 8.563], [1.2, 8.951, 5.971], [4.926, 4.071, 5.809], [9.696, 1.158, 8.303], [5.078, 9.391, 5.322], [1.778, 5.623, 12.331], [7.521, 4.153, 11.607], [1.77, 10.483, 5.983], [5.759, 2.565, 7.772], [10.364, 5.3, 16.978], [4.162, 2.585, 22.994], [0.162, 9.589, 21.406], [6.86, 3.872, 19.821], [5.063, 9.114, 15.541], [3.1, 9.816, 19.456], [6.828, 7.835, 21.892], [9.698, 9.77, 16.948], [4.164, 6.084, 22.993], [3.019, 0.836, 23.416], [4.677, 3.787, 18.031], [5.461, 7.834, 23.364], [7.612, 0.577, 15.421], [0.164, 6.087, 21.406], [5.412, 9.588, 21.408], [9.47, 3.074, 14.669], [0.209, 4.335, 23.361], [7.938, 2.585, 21.603], [7.94, 6.086, 21.601], [5.607, 0.53, 15.301], [1.849, 9.779, 17.782], [9.275, 0.539, 19.199], [3.918, 1.178, 19.245], [1.567, 6.143, 16.084], [4.324, 2.085, 15.381], [1.663, 8.183, 19.868], [8.268, 4.335, 23.414], [0.268, 3.248, 16.289], [5.409, 2.586, 21.407], [3.02, 7.836, 23.415], [0.438, 10.08, 13.939], [7.409, 8.893, 18.043], [0.159, 2.584, 21.403], [9.414, 2.584, 22.99], [3.018, 4.336, 23.419], [7.306, 7.215, 14.196], [5.46, 4.334, 23.363], [9.416, 9.584, 22.994], [9.372, 4.665, 19.429], [9.413, 6.084, 22.991], [0.212, 0.836, 23.363], [4.026, 3.878, 16.214], [1.577, 4.336, 21.89], [2.69, 9.586, 21.604], [0.876, 9.873, 16.002], [5.412, 6.085, 21.406], [1.448, 0.576, 19.858], [-0.053, 2.618, 18.15], [9.802, 7.649, 18.832], [8.27, 0.837, 23.418], [4.164, 9.586, 22.993], [6.827, 0.835, 21.892], [1.31, 4.397, 14.838], [0.068, 9.488, 19.162], [7.928, 0.326, 17.689], [6.862, 0.875, 19.799], [2.687, 2.586, 21.605], [2.691, 6.084, 21.604], [5.728, 2.323, 19.125], [5.46, 0.837, 23.365], [1.576, 0.835, 21.889], [5.586, 8.688, 17.465], [3.503, 5.802, 15.692], [7.939, 9.586, 21.61], [1.579, 7.835, 21.89], [1.444, 7.996, 15.389], [8.27, 7.833, 23.418], [0.211, 7.837, 23.362], [6.826, 4.335, 21.89], [1.775, 4.493, 19.821], [8.793, 2.822, 19.467], [0.347, 5.94, 19.139], [5.918, 6.871, 16.821], [2.053, 2.533, 18.978], [3.968, 5.946, 19.271], [10.463, 4.432, 13.262], [4.604, 5.548, 12.255], [4.36, 8.373, 18.947], [9.899, 6.439, 14.079], [5.863, 9.608, 11.518], [4.055, 8.196, 13.117], [1.359, 8.084, 12.937], [7.594, 2.363, 17.876], [9.245, 1.002, 13.939], [5.129, 6.99, 14.705], [0.96, 1.386, 15.688], [5.757, 0.386, 17.327], [2.406, 1.516, 13.656], [1.989, 6.396, 17.944], [8.39, 6.893, 16.91]]}, "run_times": ["melt and quench of 2 cells with the learned potential PET-MAD, 64 runs (162 atoms): 1,998 to 7,492 s each on 4 vCPUs (AMD EPYC, Intel Xeon).", "r²SCAN relaxation, 128 runs (162 atoms): 122 to 1,138 s each on 16 vCPUs (AMD EPYC, Intel Xeon).", "HSE06 single point, 4 runs (162 atoms): 464 to 1,174 s each on 16 vCPUs (AMD EPYC, Intel Xeon)."]}